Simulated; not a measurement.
{"series": "Responses to fields and strains: Fluorite oxides with 2 Ba on cation sites and 2 anion vacancies, in a cell of 32 formula units, as a (111) film at 0% strain", "what_changes": "the host", "about": "These values are gathered from the members' own records, and the series may have further members that aren't given here. A pair of members is compared in the methods that have both. The methods disagree on it if two put it in opposite orders, each by more than any stated margin, and it's otherwise too close to tell if one is within that margin. Signs are counted likewise. A percentage is null where the mean size is within the margin. Agreement between methods doesn't show that they're right.", "quantities": [{"quantity": "the polar phase's static permittivity normal to the film", "methods_and_checks": ["DFT, for one domain at 0 K, from structures that the learned potential PET-MAD proposed. Each functional has its own relaxations. Against measurements, the static permittivity of stress-free cells in r²SCAN+rVV10 had errors of −31 to +145% (8 values) in HfO2 and its alloys and −11 to +27% (6 values) in ZrO2 and its alloys."], "members": [{"member": "Hf0.5Zr0.5O2", "r²SCAN+rVV10": 23.9, "r²SCAN": 25.0, "PBEsol": 25.6, "LDA": 23.8}, {"member": "HfO2", "r²SCAN+rVV10": 22.2, "r²SCAN": 23.3, "PBEsol": 23.8, "LDA": 22.3}, {"member": "ZrO2", "r²SCAN+rVV10": 26.7, "r²SCAN": 28.2, "PBEsol": 28.6, "LDA": 26.3}], "agreement": {"margin": 0.3, "all methods": {"on_each_member's_sign": {"agree": 3, "disagree": 0}, "on_each_pair's_order": {"agree": 3, "disagree": 0}}, "r²SCAN against r²SCAN+rVV10": {"on_each_member's_sign": {"agree": 3, "disagree": 0}, "on_each_pair's_order": {"agree": 3, "disagree": 0}, "mean_difference": 1.23, "mean_absolute_difference_as_percent_of_the_mean_size": 5.1, "mean_absolute_difference_in_changes_between_members_as_percent_of_their_mean_size": 8.9}, "PBEsol against r²SCAN+rVV10": {"on_each_member's_sign": {"agree": 3, "disagree": 0}, "on_each_pair's_order": {"agree": 3, "disagree": 0}, "mean_difference": 1.73, "mean_absolute_difference_as_percent_of_the_mean_size": 7.1, "mean_absolute_difference_in_changes_between_members_as_percent_of_their_mean_size": 6.7}, "LDA against r²SCAN+rVV10": {"on_each_member's_sign": {"agree": 3, "disagree": 0}, "on_each_pair's_order": {"agree": 3, "disagree": 0}, "mean_difference": -0.133, "mean_absolute_difference_as_percent_of_the_mean_size": 0.8, "mean_absolute_difference_in_changes_between_members_as_percent_of_their_mean_size": 11.1}}}, {"quantity": "the polar phase's e33, in C/m²", "methods_and_checks": ["DFT, for one domain at 0 K, from structures that the learned potential PET-MAD proposed. Each functional has its own relaxations. Signs are for an axis along the polarisation, as counted from the fluorite structure. This quantity wasn't checked against measurements in HfO2 or ZrO2."], "members": [{"member": "Hf0.5Zr0.5O2", "r²SCAN": -1.41, "PBEsol": -1.53, "LDA": -1.8}, {"member": "HfO2", "r²SCAN": -1.37, "PBEsol": -1.45, "LDA": -1.64}, {"member": "ZrO2", "r²SCAN": -1.57, "PBEsol": -1.7, "LDA": -1.99}]}, {"quantity": "the polar phase's d33 with its plane clamped, in pm/V", "methods_and_checks": ["DFT, for one domain at 0 K, from structures that the learned potential PET-MAD proposed. Each functional has its own relaxations. Signs are for an axis along the polarisation, as counted from the fluorite structure. This quantity wasn't checked against measurements in HfO2 or ZrO2."], "members": [{"member": "Hf0.5Zr0.5O2", "r²SCAN": -5.19, "PBEsol": -4.71, "LDA": -3.9}, {"member": "HfO2", "r²SCAN": -4.79, "PBEsol": -4.17, "LDA": -3.35}, {"member": "ZrO2", "r²SCAN": -6.15, "PBEsol": -5.37, "LDA": -4.26}]}, {"quantity": "the tetragonal phase's static permittivity normal to the film, with its fourfold axis at about 55° to the film's normal", "methods_and_checks": ["DFT, for one domain at 0 K, from structures that the learned potential PET-MAD proposed. Each functional has its own relaxations. Against measurements, the static permittivity of stress-free cells in r²SCAN+rVV10 had errors of −31 to +145% (8 values) in HfO2 and its alloys and −11 to +27% (6 values) in ZrO2 and its alloys."], "members": [{"member": "Hf0.5Zr0.5O2", "note": "In every method the tetragonal cell has distorted with the cell's own period, and only 36% of the Hf and Zr that could have eight bonds keep them. That can halve its permittivity.", "r²SCAN+rVV10": 28.6, "r²SCAN": 29.4, "PBEsol": 29.9, "LDA": 28.1}, {"member": "HfO2", "note": "In every method the tetragonal cell has distorted with the cell's own period, and only 36% of the Hf and Zr that could have eight bonds keep them. That can halve its permittivity.", "r²SCAN+rVV10": 28.4, "r²SCAN": 29.2, "PBEsol": 29.9, "LDA": 28.2}, {"member": "ZrO2", "note": "In every method the tetragonal cell has distorted with the cell's own period, and only 40 to 49% of the Hf and Zr that could have eight bonds keep them. That can halve its permittivity.", "r²SCAN+rVV10": 29.3, "r²SCAN": 30.7, "PBEsol": 30.4, "LDA": 28.5}], "agreement": {"margin": 0.3, "all methods": {"on_each_member's_sign": {"agree": 3, "disagree": 0}, "on_each_pair's_order": {"agree": 1, "disagree": 0, "too_close_to_tell": 2}}, "r²SCAN against r²SCAN+rVV10": {"on_each_member's_sign": {"agree": 3, "disagree": 0}, "on_each_pair's_order": {"agree": 2, "disagree": 0, "too_close_to_tell": 1}, "mean_difference": 1.0, "mean_absolute_difference_as_percent_of_the_mean_size": 3.5, "mean_absolute_difference_in_changes_between_members_as_percent_of_their_mean_size": 66.7}, "PBEsol against r²SCAN+rVV10": {"on_each_member's_sign": {"agree": 3, "disagree": 0}, "on_each_pair's_order": {"agree": 2, "disagree": 0, "too_close_to_tell": 1}, "mean_difference": 1.3, "mean_absolute_difference_as_percent_of_the_mean_size": 4.5, "mean_absolute_difference_in_changes_between_members_as_percent_of_their_mean_size": 44.4}, "LDA against r²SCAN+rVV10": {"on_each_member's_sign": {"agree": 3, "disagree": 0}, "on_each_pair's_order": {"agree": 1, "disagree": 0, "too_close_to_tell": 2}, "mean_difference": -0.5, "mean_absolute_difference_as_percent_of_the_mean_size": 1.7, "mean_absolute_difference_in_changes_between_members_as_percent_of_their_mean_size": 66.7}}}, {"quantity": "the monoclinic phase's static permittivity normal to the film, with its long axis (when stress-free) at about 55° to the film's normal, its twofold axis at about 55° to the film's normal and the normal within its acute angle"}]}